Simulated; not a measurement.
{"formula": "Ba2Al3O6F", "space_group": "P-1", "property": "band gap under pressure", "method": {"name": "r²SCAN, from cells of slightly less and more volume with the shape and atoms relaxed, at 0 K", "program": "dft", "known_error": "In our tests of r²SCAN on nine mostly stiff crystals without moments, the gap's dE/d ln V was on average 1.0 eV from the measured one and its dE/dP 7 meV per GPa, though a soft crystal's error per GPa can be many times that."}, "notes": ["The remaining notes are on the crystal's structure and ground state.", "The gap in r²SCAN is typically 20 to 30% too narrow, by our tests."], "structure": {"cell": {"a": 7.512, "b": 10.818, "c": 10.923, "alpha": 114.02, "beta": 103.08, "gamma": 103.92}, "sites": [["Ba", "2i", 0.1742, 0.4138, 0.368], ["Ba", "2i", 0.1847, 0.347, 0.9568], ["Ba", "2i", 0.232, 0.9895, 0.9988], ["Ba", "2i", 0.246, 0.0494, 0.4159], ["Al", "2i", 0.0403, 0.7541, 0.4609], ["Al", "2i", 0.2814, 0.7064, 0.2434], ["Al", "2i", 0.3366, 0.7213, 0.692], ["Al", "2i", 0.3511, 0.687, 0.9659], ["Al", "2i", 0.3884, 0.0319, 0.7272], ["Al", "2i", 0.4209, 0.4597, 0.7095], ["O", "2i", 0.0877, 0.7318, 0.3046], ["O", "2i", 0.1312, 0.6568, 0.5365], ["O", "2i", 0.1471, 0.9411, 0.5954], ["O", "2i", 0.1967, 0.6527, 0.0574], ["O", "2i", 0.215, 0.3042, 0.5733], ["O", "2i", 0.2511, 0.7314, 0.8334], ["O", "2i", 0.3588, 0.5746, 0.2678], ["O", "2i", 0.4044, 0.532, 0.8802], ["O", "2i", 0.4258, 0.1614, 0.9047], ["O", "2i", 0.448, 0.5915, 0.6506], ["O", "2i", 0.4695, 0.8795, 0.3407], ["O", "2i", 0.4838, 0.9004, 0.7413], ["F", "2i", 0.0303, 0.9502, 0.1569], ["F", "2i", 0.1307, 0.2148, 0.1221]], "relaxed_in": "r²SCAN", "starting_structure": "a guess, made by putting other elements into another crystal's structure, and relaxing or resizing it with learned potentials"}, "values": {"gap_slope_with_pressure_meV_per_GPa": 72.3, "gap_slope_with_log_volume_eV": -5.89, "least_direct_gap_slope_with_log_volume_eV": -6.22, "hydrostatic_bulk_modulus_GPa": 81.4}, "ground_state": {"method": "r²SCAN", "program": "dft", "energy_above_hull_meV_per_atom": 2, "band_gap_eV": 5.01, "magnetic_order": "none"}, "notes_on_the_results": {"notes": ["With 2% less and more volume (steps of 0.02 in ln V), and the shape and atoms relaxed, the pressure changes by +1.71 and −1.55 GPa, which is a bulk modulus of 81.4 GPa. Each 1% of volume changes a by 0.43%, b by 0.33% and c by 0.29%, and the angles too.", "The r²SCAN gap changes by +117 meV when squeezed and by −118 meV when stretched, so dE/d ln V is −5.89 eV and dE/dP is 72.3 meV per GPa.", "The least direct gap changes by +124 meV when squeezed and by −124 meV when stretched, so its dE/d ln V is −6.22 eV and its dE/dP is 76.3 meV per GPa."]}, "run_times": {"this_property": ["r²SCAN relaxation in a fixed cell, 9 runs (48 atoms, 80 k-points): from 1.9 min (3 steps) to 3.7 min (5 steps) on 16 vCPUs (Intel Xeon), summing to 24 min.", "r²SCAN single point with band energies, 3 runs (48 atoms, 18 k-points, bands at 66 k-points): 49 to 59 s each on 16 vCPUs, summing to 2.7 min.", "Together these used 7.1 vCPU-hours."]}}